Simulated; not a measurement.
{"title": "Diffusion of Sc through CsCl-type RuSi, by Si vacancies", "series": ["Guests in CsCl-type RuSi, on the Si site", "Sc in silicides, on a non-metal's site"], "method": "Plane-wave PAW DFT in our DFT code, in a neutral periodic cell of the ideal crystal, of fixed size, at 0 K, with no zero-point energy or spin–orbit coupling. The learned potential PET-OMat-S 1.0 proposed starting structures, and gives none of the values. r²SCAN relaxed them with quicker settings: a 2×2×2 k-mesh, a smearing of 0.2 eV, coarser grids, larger cores for a host's late metals, and plane waves that fade out around 390 eV. r²SCAN's energies are single points at those structures, on a 6×6×6 mesh (interpolated from a coarser one) with that cutoff at 450 eV and a search for lower electronic and magnetic states, and are extrapolated from a smearing of 0.1 eV to none. PBEsol, RPBE and optB86b-vdW gave single points on the coarse mesh, with spin only where r²SCAN has moments and with those structures stretched to each one's own lattice, and take r²SCAN's correction for the mesh.", "search": "The potential found 11 forms and tried 92 paths between them. r²SCAN then made 11 relaxations, screened the saddles that could matter by single points, and made 3 climbing-image elastic bands, from bent starts. No saddle's vibrations were calculated. The search allows one vacancy, within 5.3 Å of the guest, and at most one host atom on a wrong site, so it leaves out clusters of vacancies. This is diffusion through the perfect lattice, while in a real film grain boundaries are often much faster.", "definitions": "The migration barrier is the highest saddle of the lowest path found on which the guest can travel without end, over the defect's lowest form. The pair has to travel as a whole, so the vacancy must also get round the guest, or leave it and come back. A binding energy is positive where the two attract. The activation energies are the highest saddle over the lone guest on its site, with and without the cost of making the vacancy, and hold at low temperature while few guests are paired. But where a vacancy costs less than the binding energy, most guests on these sites are paired in equilibrium, so the one with equilibrium vacancies counts from the pair, and equals the migration barrier. Clusters aren't allowed for. A guest that prefers another sort of site has to pay that difference too. A removed host atom goes to a reservoir at either of two limits. Each is where the host meets that pure element (hexagonal close-packed Ru; diamond-cubic Si) or, if that comes first, where the other element's vacancies cost nothing. Each method has its own limits, which are named as in r²SCAN. These are outer bounds, which ignore antisites, the host's other compounds and any that the guest would form. A relaxation volume is by how much the defect would swell a free crystal, and directions are on the conventional cell's three axes.", "known_errors": "Against measurements, the main method's activation energies with equilibrium vacancies, taken at a pure element's chemical potential or midway between the two and not at these records' narrower limits, were 51% off on average (2.25 eV, and at worst 101% too high, for Mo in MoSi₂) for 10 cases in TiC, ZrC, NbC, NiAl, MoSi₂, TiSi₂, CoSi₂ and TiN, and 9 were too high. That misses our mark for the values. The other functionals erred alike. The cell's size and the search's limits explain a part. The rest, which wasn't tested, is probably that real samples are off stoichiometry, and diffuse by clusters of defects or along boundaries. So diffusion in a real film may be many decades faster. The barrier wasn't checked apart from the other terms. In tests, a final mesh 1.6 times as dense moved 9 barriers by 0.01 eV on average (0.4% of their size, and 0.03 eV at most), and 21 vacancies' formation energies by 0.03 eV on average (1.4% of their size, and 0.13 eV at most). Cells of twice the size moved 14 barriers by 0.09 eV on average (3.0% of their size, and 0.39 eV at most), and 12 vacancies' formation energies by 0.07 eV on average (2.3% of their size, and 0.29 eV at most). VASP in our DFT code's place moved 7 barriers by 0.01 eV on average (0.3% of their size, and 0.02 eV at most), and 4 vacancies' formation energies by 0.01 eV on average (0.3% of their size, and 0.02 eV at most). The search can miss a lower path or form. Of 53 routes that a test searched again, twice as hard and with other potentials, 4 ended with a saddle or a resting form over 0.1 eV lower, and 2 with one that much higher, by up to 23% of the barrier. Binding energies are less sure in proportion. The denser mesh moved 7 of them by 0.03 eV on average (9% of their size, and 0.06 eV at most), and the larger cells moved 10 by 0.04 eV (10%, and 0.14 eV at most).", "host": {"name": "CsCl-type RuSi", "structure": "CsCl type", "space_group": "Pm-3m (221)", "r²SCAN lattice constants, Å": [2.914, 2.914, 2.914], "r²SCAN bulk modulus, GPa": 279, "supercell": "108 sites, at least 12.36 Å from their images", "formation energy, eV per atom": {"r²SCAN": -0.65, "PBEsol": -0.71, "RPBE": -0.6, "optB86b-vdW": -0.59}, "r²SCAN mean Bader charges, e": {"Ru": -0.78, "Si": 0.78}, "r²SCAN chemical potentials, in eV from the pure elements'": {"Si-rich": {"Ru": -1.3, "Si": 0.0}}}, "values": {"migration barrier, eV": {"r²SCAN": 3.44, "PBEsol": 3.31, "RPBE": 3.09, "optB86b-vdW": 3.22}, "vacancy's formation energy, eV": {"against pure Si": {"PBEsol": 0.92, "RPBE": 0.47, "optB86b-vdW": 0.6}, "Ru-rich (where Si vacancies cost nothing)": {"r²SCAN": 0.0, "PBEsol": 0.0, "RPBE": 0.0, "optB86b-vdW": 0.0}, "Si-rich": {"PBEsol": 0.92, "RPBE": 0.47, "optB86b-vdW": 0.6}}, "activation energy with equilibrium vacancies, eV": {"Ru-rich (where Si vacancies cost nothing)": {"r²SCAN": 3.56, "PBEsol": 3.36, "RPBE": 3.09, "optB86b-vdW": 3.22}, "Si-rich": {"r²SCAN": 3.83, "PBEsol": 4.28, "RPBE": 3.53, "optB86b-vdW": 3.79}}, "binding energy of the lowest pair, eV": {"r²SCAN": -0.12, "PBEsol": -0.05, "RPBE": 0.03, "optB86b-vdW": 0.03}, "activation energy at a fixed concentration of vacancies, eV": {"r²SCAN": 3.56, "PBEsol": 3.36, "RPBE": 3.06, "optB86b-vdW": 3.19}, "r²SCAN binding energy of a pair 5.05 Å apart, eV": -0.12, "the path's highest hop that moves the guest": {"in which": "the guest moves 2.78 Å", "its top over the lowest pair, eV": {"r²SCAN": 3.44, "PBEsol": 3.31, "RPBE": 3.09, "optB86b-vdW": 3.22}}, "directions": "That barrier is for travel in all three dimensions."}, "rates": {"about": "Each is log₁₀ of a rate in s⁻¹, as ν exp(−E/kT) with that functional's energy. ν is 6.4 THz, the frequency in a sine-shaped well of the limiting hop's r²SCAN height, length and mass. That leaves out the entropy and the number of equivalent hops, which can add two or more decades, and an error of 0.1 eV is 0.75 decades at 400 °C.", "one pair's passages over the highest saddle": {"100 °C": {"r²SCAN": -33.6, "PBEsol": -31.9, "RPBE": -28.9, "optB86b-vdW": -30.6}, "400 °C": {"r²SCAN": -12.9, "PBEsol": -12.0, "RPBE": -10.3, "optB86b-vdW": -11.3}, "800 °C": {"r²SCAN": -3.3, "PBEsol": -2.7, "RPBE": -1.7, "optB86b-vdW": -2.3}}}, "the lowest form, in r²SCAN": {"form": "The guest is on a site of Si, 0.02 Å from its centre. Empty site: Si (5.0 Å from the guest).", "guest's nearest atoms' distances, Å": {"Ru": [2.58, 2.61, 2.61, 2.61, 2.62, 2.62, 2.62, 2.63], "Si": [2.89, 2.89, 2.89, 2.91, 2.91, 2.91]}, "guest's Bader charge, e": 1.48, "guest's Bader volume, Å³": 8.4, "guest's moment, μB": 0.0, "relaxation volume, Å³": -0.9, "atoms around the guest (x y z from it, Å)": "Ru 1.49 -1.49 1.49; Ru 1.50 1.52 1.50; Ru 1.50 -1.50 -1.52; Ru -1.52 -1.50 1.50; Ru -1.52 1.52 1.50; Ru -1.52 -1.50 -1.52; Ru 1.50 1.52 -1.52; Ru -1.52 1.52 -1.52; Si 2.89 0.00 0.00; Si 0.00 -2.89 0.00; Si 0.00 0.00 2.89; Si -0.01 2.91 -0.01; Si -2.91 0.01 -0.01; Si -0.01 0.01 -2.91"}, "the highest saddle, in r²SCAN": {"on a hop in which": "the guest moves 2.78 Å", "guest's nearest atoms' distances, Å": {"Ru": [2.39, 2.39, 2.39, 2.39]}, "guest's Bader charge, e": 1.45, "guest's Bader volume, Å³": 10.0, "guest's moment, μB": 0.0, "relaxation volume, Å³": 5.1, "atoms around the guest (x y z from it, Å)": "Ru 1.68 0.00 1.69; Ru -1.69 0.00 1.69; Ru 1.67 0.00 -1.71; Ru -1.68 0.00 -1.70; Si 2.86 1.44 -0.01; Si 2.86 -1.44 -0.01; Si -2.87 1.44 -0.01; Si -2.87 -1.44 -0.01; Si 0.00 -1.44 2.86; Si 0.00 1.44 2.86; Si 0.00 1.45 -2.88; Si 0.00 -1.45 -2.88"}, "path": {"about": "Energies here are r²SCAN's with the quicker settings, over form A, which is the lowest with the final ones. These hops can be repeated without end, and each round advances the guest by 1.68 Å along [1 -1 -1] on average.", "forms": {"A": {"energy, eV": 0.0, "form": "The guest is on a site of Si, 0.02 Å from its centre. Empty site: Si (5.0 Å from the guest)."}, "B": {"energy, eV": 0.02, "form": "The guest is on a site of Si, 0.01 Å from its centre. Empty site: Si (4.1 Å from the guest)."}, "C": {"energy, eV": 0.35, "form": "The guest is on a site of Si, 0.07 Å from its centre. Empty site: Si (2.8 Å from the guest)."}}, "hops": [{"from": "A", "to": "B", "in which": "an atom of Si moves 2.75 Å", "top, eV": 2.01}, {"from": "B", "to": "C", "in which": "an atom of Si moves 2.72 Å", "top, eV": 1.95}, {"from": "C", "to": "C", "in which": "the guest moves 2.78 Å", "top, eV": 3.31}, {"from": "C", "to": "B", "in which": "an atom of Si moves 2.72 Å", "top, eV": 1.95}, {"from": "B", "to": "A", "in which": "an atom of Si moves 2.75 Å", "top, eV": 2.01}]}, "run_times": ["r²SCAN relaxation of the perfect supercell, in our DFT code (108 atoms): 90 s on 16 vCPUs (Intel Xeon).", "r²SCAN single points at the full cutoff, on the fine mesh with a search for lower electronic states, and on the coarse mesh, in our DFT code, 6 runs (107 to 108 atoms): 39 to 42 s each on one H100.", "single points in PBEsol, RPBE, optB86b-vdW, in our DFT code, 4 runs (107 to 108 atoms): 10 to 21 s each on one H100.", "relaxations of a reference crystal or molecule in each functional, in our DFT code, 8 runs (2 to 8 atoms): 6 to 20 s each on 8 vCPUs (AMD EPYC).", "a search for forms and paths with the learned potential PET-OMat-S 1.0, which only proposes structures (107 atoms): 924 s on 8 vCPUs (AMD EPYC).", "a stretch of the search for the lowest path, which is many r²SCAN relaxations and elastic bands, in our DFT code (107 atoms): 82 s on one H100.", "a search for single sites' forms with the learned potential PET-OMat-S 1.0, which only proposes structures, 2 runs (107 to 108 atoms): 45 to 144 s each on 4 vCPUs (AMD EPYC, Intel Xeon).", "r²SCAN relaxations of one site, in our DFT code, 2 runs (107 to 108 atoms): 58 to 81 s each on 8 vCPUs (AMD EPYC, AMD EPYC 9755)."]}